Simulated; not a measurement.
{"formula": "Ca6Ag5Al", "space_group": "Immm", "property": "Bader charges", "method": {"name": "r²SCAN, with Bader's analysis of the density", "program": "our DFT code", "known_error": "In our tests on over 100 crystals, our DFT code's and VASP's mean charges of an element differed by 0.01 e in the median, and by about 0.3 e at most, in perchlorates, where our DFT code's match a calculation with all the electrons."}, "notes": ["A Bader charge is not an oxidation state: in a salt it's usually smaller, and in an alloy it also counts how the atoms share the space.", "Our own script averages the atoms' charges, and gives any maximum of the density on a bond between two like atoms of a non-metal or metalloid to those atoms.", "Electrons between the atoms, as in an electride, count as an atom's unless the density has a maximum there."], "values": {"mean_charges_e": {"Ca": 1.33, "Ag": -1.32, "Al": -1.39}, "mean_basin_volumes_Å3": {"Ca": 15.1, "Ag": 34.9, "Al": 36.5}}, "structure": {"cell": {"a": 5.201, "b": 7.399, "c": 15.694}, "sites": [["Ca", "4g", 0, 0.2489, 0], ["Ca", "8l", 0, 0.2499, 0.3323], ["Ag", "2b", 0, 0.5, 0.5], ["Ag", "4i", 0, 0, 0.1661], ["Ag", "4j", 0.5, 0, 0.3386], ["Al", "2c", 0.5, 0.5, 0]], "relaxed_in": "r²SCAN", "starting_structure": "a calculated one from the Alexandria database"}, "ground_state": {"method": "r²SCAN", "program": "our DFT code", "energy_above_hull_meV_per_atom": 43, "magnetic_order": "none"}, "run_times": {"this_property": ["Our DFT code, r²SCAN single point with Bader charges (12 atoms, 320 k-points): 16 s on 16 vCPUs (AMD EPYC)."]}}